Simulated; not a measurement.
{"formula": "SrLaZnIn", "space_group": "F-43m", "property": "relaxed structure and formation energy", "method": {"name": "r²SCAN", "program": "dft", "known_error": "On alloys and other crystals with few anions or none in our tests, it missed measured formation enthalpies by 0.05 eV per atom and volumes by 1.5% on average. Its competing phases and elements may have used any of our builds. Put on one zero, their energies agreed within 0.13 meV per atom in nine of ten, but about one magnetic run in fifty ended in another state."}, "notes": ["A learned potential took the relaxation's first steps, and DFT finished it. No distortion of lower symmetry was looked for, except any that an order of spins or orbitals brings, so the crystal may be unstable against one.", "The hull is built from a list of measured and predicted phases of these elements, in the same method. Most of those were relaxed by a learned potential and then loosely by DFT, which in a few left the potential's cell as it was.", "The states at the Fermi level are averaged over about 0.1 eV.", "Our list of phases has no other structure of this formula, so none was compared."], "values": {"formation_energy_eV_per_atom": -0.42, "energy_above_hull_meV_per_atom": 59, "cohesive_energy_eV_per_atom": 2.82, "band_gap_eV": 0.0, "states_at_fermi_level_per_eV_per_atom": 0.44, "unenhanced_sommerfeld_coefficient_mJ_per_K2_per_mol_of_atoms": 1.04, "density_g_per_cm3": 5.58, "volume_Å3_per_atom": 30.27, "magnetic_order": "none", "dimensions_of_bonding": 3, "is_polar": false, "nearest_neighbours_Å": {"La–Zn": 3.4, "Sr–In": 3.4, "Sr–Zn": 3.4}, "neighbours": {"Sr": "4 Zn at 3.40 Å, 4 In at 3.40 Å and 6 La at 3.93 Å", "La": "4 Zn at 3.40 Å, 4 In at 3.40 Å and 6 Sr at 3.93 Å", "Zn": "4 La at 3.40 Å and 4 Sr at 3.40 Å", "In": "4 Sr at 3.40 Å and 4 La at 3.40 Å"}, "shortest_distances_of_other_pairs_Å": {"Zn–In": 3.93}, "lowest_mixture_of_other_formulas": [{"formula": "Sr28In11", "space_group": "Imm2", "share_of_atoms": 0.348, "formation_energy_eV_per_atom": -0.388, "structure_is_from": "the Materials Project"}, {"formula": "LaZn2", "space_group": "Imma", "share_of_atoms": 0.295, "formation_energy_eV_per_atom": -0.4, "structure_is_from": "the Materials Project"}, {"formula": "LaIn", "space_group": "I4/mmm", "share_of_atoms": 0.196, "formation_energy_eV_per_atom": -0.66, "structure_is_from": "our own calculations"}, {"formula": "LaZnIn", "space_group": "P6_3mc", "share_of_atoms": 0.161, "formation_energy_eV_per_atom": -0.6, "structure_is_from": "our own calculations"}], "energy_above_that_mixture_meV_per_atom": 59}, "structure": {"cell": {"a": 7.853}, "sites": [["Sr", "4a", 0, 0, 0], ["La", "4b", 0.5, 0.5, 0.5], ["Zn", "4c", 0.25, 0.25, 0.25], ["In", "4d", 0.75, 0.75, 0.75]], "relaxed_in": "r²SCAN", "before_relaxation": {"source": "a calculated one from the Alexandria database", "space_group": "F-43m", "cell": {"a": 7.876}, "sites": [["Sr", "4a", 0, 0, 0], ["La", "4b", 0.5, 0.5, 0.5], ["Zn", "4c", 0.25, 0.25, 0.25], ["In", "4d", 0.75, 0.75, 0.75]]}}, "notes_on_the_results": {"notes": ["The formation energy is relative to fcc Sr (ferromagnetic in r²SCAN, unlike the real metal; the moments lower that metal by about 8 meV per Sr atom), double hcp La, hcp Zn and tetragonal In.", "No lower state came from starting with parallel or opposed spins."]}, "run_times": {"relaxation_and_ground_state": ["The learned potential PET-MAD, first guess at the structure, which DFT may not use (4 atoms): 11 s on 4 vCPUs (AMD EPYC).", "r²SCAN single point, 9 runs: from 7 s (4 atoms, 7×7×7 k-mesh, light settings) to 37 s (8 atoms, 256 k-points, spin-polarised, light settings) on 4 vCPUs (Intel Xeon), summing to 2.3 min.", "r²SCAN relaxation, 2 runs (4 atoms, 4 steps): 14 s (7×7×7 k-mesh) and 26 s (12×12×12 k-mesh) on 4 vCPUs (Intel Xeon).", "r²SCAN single point with band energies (4 atoms, 7×7×7 k-mesh, bands at 72 k-points): 17 s on 4 vCPUs (Intel Xeon).", "Together these used 14 vCPU-minutes."]}}